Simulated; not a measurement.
{"compound": "Ba2(C9H10BN6)4", "formula": "C36H40B4Ba2N24", "g_per_mol": 1126.8, "ligands_with_charges_guessed_from_their_bond_lengths": {"C9H10BN6": "c1cnn([BH-](n2cccn2)n2cccn2)c1, bound 2 by 3 N, 2 by 1 C and 4 N to 2 metal atoms"}, "crystal": "The start is a measured structure (at 100 K, Saly et al., 2009, doi:10.1021/ic900342j; COD 4338625). Some of its sites were disordered, and only one of each was kept. As it's used here, it's in C2/c and is made of molecules, with 2 C36H40B4Ba2N24 in a primitive cell.", "method": "Plane-wave PAW DFT in VASP 6.6.1, at 520 eV, without spin–orbit coupling. rev-vdW-DF2 relaxed the crystal, with its cell and in its starting symmetry unless a mode at Γ proved clearly unstable, and the free molecule. r²SCAN-D4, r²SCAN+rVV10 and, in all but the dearest crystals, PBE0-D4 are single points on those structures. The compound is taken to stay this crystal and to evaporate whole: melting, other crystal forms, the loss of a ligand and decomposition weren't calculated, so a value doesn't show that it can be sublimed. Each molecule is in a cube that keeps it over 9 Å from its images, with a dipole correction. The crystal's k-mesh is 2×2×1 for its energies, in a primitive cell of 12.7×12.7×16.5 Å, and repeats over at least 10.5 Å for its relaxation. PBE0's exact exchange is cut off at 7 Å in both phases. No other size of molecule was tried in the vapour. Every method shares rev-vdW-DF2's harmonic vibrations. The crystal has no thermal expansion or disorder, which overstates the entropy of sublimation and the pressure. The gas is ideal, with one conformer and any mirror image. Above its melting point the real pressure is the liquid's, which is lower. The vibrations come from finite differences, of 0.007 Å in the gas and 0.015 Å in the crystal, in a cell of 212 atoms at one k-point, with Phonopy and no dipole–dipole correction. Imaginary modes count as real, and none as under 8 cm⁻¹.", "known_errors": ["In a check against measurements, rev-vdW-DF2 met our marks for enthalpies and temperatures, but missed our mark for changes between like compounds. They're mostly halides, carbonyls, cyclopentadienyls and β-diketonates, with no amide or alkoxide. Some vibrations, single points and gases' shapes were redone after its first scores.", "On 69 measured crystals the enthalpy's mean error was 13% in rev-vdW-DF2, 13% in r²SCAN-D4, 19% in r²SCAN+rVV10 and 11% in PBE0-D4, with biases of +8%, +3%, +17% and +3%. Part of that is the measurements', as two of one compound differ by 13% on average, in the 39 that have several. In rev-vdW-DF2 the change between 92 like pairs was off by 14 kJ/mol (81% of its mean size), with the right sign in 40 of the 53 changes of 10 kJ/mol or more.", "On 29, the kelvins at which a measured pressure is reached were off by 8%, 12%, 8% and 12%, in that order of methods, and the pressures by a mean 1.0, 1.6, 1.0 and 1.7 powers of ten. For the 16 metal-organics, hypothetical packings included, log10 of the calculated pressure over the measured one averaged +1.2, +1.9, +0.1 and +2.4, and 9 M(acac)3's entropies of sublimation were 12 to 20% too high, which r²SCAN+rVV10's high enthalpies offset.", "Hypothetical packings were off by 24% in 25 enthalpies and 15% in 6 temperatures, in rev-vdW-DF2. The worst temperature, ZrBr4's, was off by -44%.", "A second DFT program, our DFT code, repeated 44 early crystals' static energies on the same structures. It differed by a mean 1.5% in r²SCAN+rVV10, but was always lower in rev-vdW-DF2: by 4 to 7% for compounds with carbon, and by up to 18% for halides.", "In small crystals, 680 eV (six tested) or finer grids (five) moved the static energies by 0.6% at most. Another 3 Å on the least vacuum and the mesh's least repeat (eleven) moved them by up to 0.3%, or 2% in SbI3. A larger cell for the vibrations moved six crystals' entropies by up to 1.6%, and their lowest optical modes by up to 7%, but in 39 whose first cell had forces of over 0.04 eV/Å it moved the entropy by up to 6%, and in 17 of those a low mode by 10 to 58%. ", "For a random 30 early molecules of over 35 atoms, a longer search of the gas's shapes, from another seed, gained at most 0.6 kJ/mol (0.3% of the static energy). "], "spin": {"net_unpaired_electrons": "0", "about": "No other spin of the crystal's own molecule was calculated. The monomer's spin was chosen separately."}, "sublimation": [{"change": "Ba2(C9H10BN6)4, crystal → Ba2(C9H10BN6)4, gas", "static_energy_kJ_per_mol": {"rev-vdW-DF2": 244.2, "r²SCAN-D4": 228.8, "r²SCAN+rVV10": 260.2, "PBE0-D4": 229.6, "range": "31.4 kJ/mol, 13% of their mean size"}, "enthalpy_at_298_K_kJ_per_mol": {"rev-vdW-DF2": 239.6, "r²SCAN-D4": 224.3, "r²SCAN+rVV10": 255.6, "PBE0-D4": 225.0, "range": "31.3 kJ/mol, 13% of their mean size"}, "entropy_at_298_K_and_1_bar_J_per_mol_K": 352, "zero_point_change_kJ_per_mol": -6.3}, {"change": "1/2 Ba2(C9H10BN6)4, crystal → BaB2C18H20N12 (the monomer), gas", "static_energy_kJ_per_mol": {"rev-vdW-DF2": 189.9, "r²SCAN-D4": 183.2, "r²SCAN+rVV10": 204.5, "PBE0-D4": 179.4, "range": "25.1 kJ/mol, 13% of their mean size"}, "enthalpy_at_298_K_kJ_per_mol": {"rev-vdW-DF2": 185.4, "r²SCAN-D4": 178.7, "r²SCAN+rVV10": 200.1, "PBE0-D4": 174.9, "range": "25.2 kJ/mol, 14% of their mean size"}, "entropy_at_298_K_and_1_bar_J_per_mol_K": 298, "zero_point_change_kJ_per_mol": -5.1}], "vapour_pressure_over_the_crystal": {"°C": [25, 200, 250, 300], "log10_Pa": {"rev-vdW-DF2": [0.0], "r²SCAN-D4": [-10.8, 0.7, 2.6, 4.1], "r²SCAN+rVV10": [-14.5, -1.6, 0.5, 2.2], "PBE0-D4": [-10.1, 1.2, 3.0, 4.5]}, "K_at_which_it_is_133_Pa_(1_Torr)": {"rev-vdW-DF2": 529, "r²SCAN-D4": 509, "r²SCAN+rVV10": 571, "PBE0-D4": 498, "range": "73 K, 14% of their mean size"}, "share_of_the_molecules_there": {"Ba2(C9H10BN6)4": {"rev-vdW-DF2": 0.003, "r²SCAN-D4": 0.014, "r²SCAN+rVV10": 0.0056, "PBE0-D4": 0.0038}, "BaB2C18H20N12 (the monomer)": {"rev-vdW-DF2": 1.0, "r²SCAN-D4": 0.99, "r²SCAN+rVV10": 0.99, "PBE0-D4": 1.0}}}, "parts_of_the_first_static_energy_kJ_per_mol": {"parting_the_rigid_molecules_in_rev-vdW-DF2": 276.5, "their_relaxing_in_the_gas_in_rev-vdW-DF2": -32.4, "the_D4_term_of_r²SCAN-D4": 175.3, "the_D4_term_of_PBE0-D4": 285.7}, "in_rev-vdW-DF2": {"mean_bonds_Å": {"measured": {"Ba–N": 2.922, "Ba–C": 3.173}, "relaxed_crystal": {"Ba–N": 2.937, "Ba–C": 3.182}, "gas": {"Ba–N": 2.931, "Ba–C": 3.198}}, "crystal": {"density_g_per_cm3": 1.653, "short_contacts_between_molecules_Å": {"N···H": 2.47, "C···H": 2.68, "H···H": 2.14}, "lowest_optical_modes_at_Γ_cm-1": "17i 14 24 24 26 28 28 36 36 37 37 38", "space_group": "C2/c", "hall_symbol": "-C 2yc", "cell_Å_and_degrees": [19.881, 15.912, 16.4, 90.0, 119.241, 90.0], "fractional_sites": "Ba 0.8535 0.5070 0.9171; N 0.6605 0.4351 0.8825; N 0.6512 0.4763 0.7256; N 0.6532 0.5884 0.8386; N 0.9694 0.3106 0.0127; N 0.0744 0.3137 0.1811; N 0.7374 0.4208 0.9385; N 0.7254 0.4680 0.7429; N 0.7266 0.6174 0.8735; N 0.9031 0.3381 0.9375; N 0.8645 0.6399 0.8101; N 0.9714 0.4296 0.1205; N 0.0076 0.4963 0.1054; C 0.6698 0.3404 0.9877; C 0.6439 0.4478 0.5882; C 0.1517 0.2207 0.8818; C 0.9479 0.2250 0.8948; C 0.1800 0.2457 0.2842; C 0.6190 0.3878 0.9112; C 0.6015 0.4644 0.6331; C 0.1074 0.1491 0.8435; C 0.9971 0.2422 0.9888; C 0.1000 0.2447 0.2368; C 0.7428 0.3631 0.0014; C 0.7209 0.4509 0.6601; C 0.7257 0.6976 0.8989; C 0.8902 0.2868 0.8661; C 0.1991 0.3193 0.2529; C 0.9208 0.5447 0.1467; C 0.9197 0.4574 0.1462; C 0.9771 0.5658 0.1218; B 0.6282 0.4980 0.8007; B 0.9899 0.3358 0.1145; H 0.1561 0.7956 0.0272; H 0.6227 0.4362 0.5142; H 0.1329 0.2803 0.8960; H 0.9520 0.1743 0.8531; H 0.7185 0.7000 0.3346; H 0.0563 0.8912 0.8748; H 0.5396 0.4691 0.6058; H 0.0470 0.1367 0.8200; H 0.0488 0.2099 0.0403; H 0.0596 0.2004 0.2392; H 0.7986 0.3383 0.0525; H 0.7732 0.4428 0.6553; H 0.7780 0.7353 0.9274; H 0.8403 0.2968 0.7973; H 0.2557 0.3455 0.2730; H 0.8883 0.5869 0.1665; H 0.8870 0.4136 0.1641; H 0.5585 0.4953 0.7632; H 0.9500 0.2953 0.1372; H 0.9974 0.6278 0.1156"}, "gas": {"Ba2(C9H10BN6)4": {"search": "The learned potential OrbMol-v2 relaxed 8 shaken starts, with any groups turned, and no other isomer tried. DFT relaxed the shape that it has in the crystal's start, and the potential's lowest. They ended within 0.3 kJ/mol.", "ligand_atoms_at_bonding_distance": "Ba has 3 C and 8 N (×2)", "dipole_D": 0.0, "symmetry_within_0.3_Å": {"symmetry_number": 1}, "lowest_modes_cm-1": "7 11 12 17 19 23 25 30 42 44 48 48", "structure_Å": "Ba 1.454 1.137 -1.635; Ba -1.454 -1.137 1.635; N 3.977 3.681 -2.714; N 2.389 3.129 -4.625; N 4.280 1.511 -4.030; N -3.977 -3.681 2.714; N -2.389 -3.129 4.625; N -4.280 -1.511 4.030; N 0.153 2.729 1.509; N -0.153 -2.729 -1.509; N 0.583 1.500 3.648; N -0.583 -1.500 -3.648; N 3.243 3.316 -1.626; N 1.292 2.676 -3.955; N 3.702 0.588 -3.213; N -3.243 -3.316 1.626; N -1.292 -2.676 3.955; N -3.702 -0.588 3.213; N 0.406 3.044 0.206; N -0.406 -3.044 -0.206; N 0.514 -0.685 -3.639; N -0.514 0.685 3.639; N 1.932 0.888 1.544; N -1.932 -0.888 -1.544; N 1.324 -0.282 1.176; N -1.324 0.282 -1.176; C 4.536 5.097 -1.090; C 0.635 3.595 -5.918; C 5.321 -0.416 -4.438; C -4.536 -5.097 1.090; C -0.635 -3.595 5.918; C -5.321 0.416 4.438; C -1.339 4.284 0.949; C 1.339 -4.284 -0.949; C -0.004 1.240 5.778; C 0.004 -1.240 -5.778; C 4.759 4.749 -2.415; C 2.017 3.684 -5.805; C 5.255 0.931 -4.774; C -4.759 -4.749 2.415; C -2.017 -3.684 5.805; C -5.255 -0.931 4.774; C -0.887 3.467 1.978; C 0.887 -3.467 -1.978; C 0.903 1.847 4.922; C -0.903 -1.847 -4.922; C 3.576 4.172 -0.646; C 0.234 2.956 -4.735; C 4.328 -0.575 -3.459; C -3.576 -4.172 0.646; C -0.234 -2.956 4.735; C -4.328 0.575 3.459; C -0.495 3.981 -0.134; C 0.495 -3.981 0.134; C -0.866 0.528 4.925; C 0.866 -0.528 -4.925; C 3.503 -0.331 0.534; C -3.503 0.331 -0.534; C 3.238 0.876 1.172; C -3.238 -0.876 -1.172; C 2.279 -1.022 0.574; C -2.279 1.022 -0.574; B 3.841 2.998 -4.090; B -3.841 -2.998 4.090; B 1.238 2.015 2.365; B -1.238 -2.015 -2.365; H 4.994 5.907 -0.533; H 0.015 3.944 -6.736; H 5.991 -1.166 -4.844; H -4.994 -5.907 0.533; H -0.015 -3.944 6.736; H -5.991 1.166 4.844; H -2.158 4.995 0.983; H 2.158 -4.995 -0.983; H -0.037 1.304 6.860; H 0.037 -1.304 -6.860; H 5.410 5.184 -3.168; H 2.761 4.104 -6.475; H 5.828 1.518 -5.484; H -5.410 -5.184 3.168; H -2.761 -4.104 6.475; H -5.828 -1.518 5.484; H -1.218 3.369 3.009; H 1.218 -3.369 -3.009; H 1.745 2.504 5.119; H -1.745 -2.504 -5.119; H 3.091 4.094 0.325; H -0.766 2.669 -4.415; H 4.026 -1.476 -2.927; H -3.091 -4.094 -0.325; H 0.766 -2.669 4.415; H -4.026 1.476 2.927; H -0.496 4.387 -1.145; H 0.496 -4.387 1.145; H -1.721 -0.095 5.178; H 1.721 0.095 -5.178; H 4.447 -0.659 0.110; H -4.447 0.659 -0.110; H 3.880 1.726 1.382; H -3.880 -1.726 -1.382; H 4.574 3.563 -4.872; H -4.574 -3.563 4.872; H 2.116 2.800 2.667; H -2.116 -2.800 -2.667; H 2.040 -2.013 0.194; H -2.040 2.013 -0.194"}, "BaB2C18H20N12 (the monomer)": {"search": "The learned potential OrbMol-v2 relaxed 48 shaken starts, with its groups turned and its ligands swung about the metal. DFT relaxed the shape that it has in the crystal's start, and the potential's lowest. The second ended lower, by 28.7 kJ/mol. The potential then pulled loose donor atoms onto the metal, and searched again if that helped. DFT relaxed the result, which lowered it by 48.7 kJ/mol.", "net_unpaired_electrons": 0, "ligand_atoms_at_bonding_distance": "Ba has 6 N", "dipole_D": 1.48, "symmetry_within_0.3_Å": {"symmetry_number": 2, "is_chiral": true}, "lowest_modes_cm-1": "10 16 21 33 40 44 45 46 48 81 81 84", "structure_Å": "Ba -0.647 -0.365 -0.029; N -2.221 0.576 -2.183; N 0.334 -2.749 2.647; N 2.035 -0.843 2.456; N 2.068 -2.751 0.761; N -1.999 1.809 -2.721; N 0.493 2.270 -2.343; N -0.798 -2.280 2.047; N 1.319 0.148 1.853; N 1.428 -2.216 -0.318; N 0.931 1.122 -1.752; N -1.182 2.355 0.329; N -1.236 3.220 -0.723; C -3.196 0.018 -2.921; C -3.615 0.881 -3.944; C -1.373 -3.698 3.721; C 2.960 1.077 3.105; C 2.979 -3.702 -1.037; C 2.654 2.093 -2.853; C 0.010 -3.600 3.652; C 3.026 -0.306 3.212; C 3.003 -3.643 0.350; C -2.825 2.011 -3.778; C 1.512 2.868 -3.009; C -1.827 -2.853 2.696; C 1.877 1.307 2.242; C 1.977 -2.790 -1.402; C 2.235 1.014 -2.058; C -1.703 4.423 1.094; C -1.546 4.465 -0.285; C -1.463 3.080 1.425; B 1.773 -2.350 2.230; B -0.946 2.817 -2.193; H -3.554 -0.983 -2.685; H -4.380 0.713 -4.694; H -1.961 -4.293 4.410; H 3.604 1.808 3.582; H 3.599 -4.313 -1.684; H 3.642 2.283 -3.258; H 0.787 -4.073 4.243; H 3.702 -0.947 3.769; H 3.618 -4.168 1.075; H -2.790 2.943 -4.333; H 1.350 3.799 -3.543; H -2.850 -2.633 2.398; H 1.472 2.248 1.876; H 1.632 -2.513 -2.397; H 2.806 0.167 -1.684; H -1.951 5.244 1.758; H -1.630 5.290 -0.986; H 2.539 -2.968 2.935; H -1.033 3.819 -2.868; H -1.472 2.603 2.404"}}}, "doubts": ["Some of these results are doubtful; see the notes after them."], "notes_on_the_results": {"doubts": ["Free BaB2C18H20N12 (the monomer) has 1 mode under 15 cm⁻¹ in size. Unless it's only a group's turning, such a mode swings too far in the harmonic model, and each may overstate the pressure two to four times."]}, "run_times": ["r²SCAN single point on a molecule, to choose its spin, in VASP (106 atoms): 180 s on 32 vCPUs (AMD EPYC).", "rev-vdW-DF2 relaxation of a crystal and its cell in VASP (212 atoms): 2,863 s on 32 vCPUs (AMD EPYC).", "rev-vdW-DF2 force constants of a crystal by finite differences in VASP, 10 runs (212 atoms): 2,276 to 3,166 s each on 32 vCPUs (AMD EPYC, Intel Xeon).", "phonons and free energies from the force constants, in Phonopy (212 atoms): 12 s on 4 vCPUs (Intel Xeon).", "single points on a crystal, up to r²SCAN+rVV10, in VASP (212 atoms): 938 s on 32 vCPUs (AMD EPYC).", "single points on a crystal, up to PBE0, in VASP (212 atoms): 11,922 s on 32 vCPUs (AMD EPYC).", "rev-vdW-DF2 single point on a molecule in its crystal's shape, in VASP (106 atoms): 364 s on 32 vCPUs (AMD EPYC).", "a search of a molecule's shapes, with the learned potential OrbMol-v2, 4 runs (53 to 106 atoms): 186 to 487 s each on 8 vCPUs (Intel Xeon).", "rev-vdW-DF2 relaxation of a molecule in VASP, 2 runs (106 atoms): 4,089 to 9,600 s each on 32 vCPUs (AMD EPYC).", "rev-vdW-DF2 force constants of a molecule by finite differences in VASP, 20 runs (106 atoms): 2,360 to 8,427 s each on 32 vCPUs (AMD EPYC, Intel Xeon).", "single points on a molecule, up to r²SCAN+rVV10, in VASP (106 atoms): 1,138 s on 32 vCPUs (AMD EPYC).", "single points on a molecule, up to PBE0, in VASP (106 atoms): 4,781 s on 32 vCPUs (AMD EPYC).", "r²SCAN single point on a molecule, to choose its spin, in VASP (53 atoms): 87 s on 16 vCPUs (AMD EPYC).", "rev-vdW-DF2 relaxation of a molecule in VASP, 3 runs (53 atoms): 2,305 to 4,301 s each on 16 vCPUs (AMD EPYC).", "rev-vdW-DF2 force constants of a molecule by finite differences in VASP, 5 runs (53 atoms): 2,245 to 3,570 s each on 16 vCPUs (AMD EPYC, Intel Xeon).", "single points on a molecule, up to r²SCAN+rVV10, in VASP (53 atoms): 895 s on 16 vCPUs (AMD EPYC).", "single points on a molecule, up to PBE0, in VASP (53 atoms): 1,655 s on 16 vCPUs (AMD EPYC)."]}